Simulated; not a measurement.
{"formula": "Mg2AsN3", "space_group": "Cmc2_1", "property": "spontaneous polarisation and its reversal", "method": {"name": "r²SCAN, by the Berry phase along a path from a relaxed non-polar structure, at 0 K", "program": "The DFT code, with our own scripts for that structure, the path, the branch and the barrier", "known_error": "No measurement tests this route's polarisation, but those of 22 ferroelectric phases were typically 28% from the measured ones in our tests."}, "notes": ["The polarisation by this route is the change from the reference, a non-polar structure halfway to the reversed crystal, on the one branch that the Berry phase follows over 7 points of a path from there to the crystal, which are interpolated and not relaxed. It is the charge that this route carries, and one that moves other atoms, or turns whole molecules, can give another size or the opposite sign.", "The reference was relaxed with its symmetry held, and is given with its own axes, origin and order of sites.", "The shifts of the crystal's sites run from the reference to the crystal, and are measured from the mean of the N atoms.", "The reference is the top of the path. Another route could be easier.", "The ideal field comes from the path's steepest slope of the energy against the polarisation, with the whole crystal turning over at once. Real crystals switch at far lower fields, by moving the walls between domains, if they don't break down first.", "References were sought only in the crystal's primitive cell. An antipolar order that needs a larger cell wasn't tried, and could lie far lower, even below the crystal.", "The remaining notes are on the crystal's structure and ground state.", "The gap in r²SCAN is typically 20 to 30% too narrow, by our tests."], "caution": "Some of these results are doubtful; see the notes after them.", "values": {"spontaneous_polarisation_μC_per_cm2": null, "switching_barrier_upper_bound_meV_per_atom": 128, "polar_well_depth_upper_bound_meV_per_atom": 128, "ideal_switching_field_upper_bound_MV_per_cm": 28.9, "polarisation_by_this_route_μC_per_cm2": 103, "its_components_along_the_axes_μC_per_cm2": {"c": 103}, "quanta_between_branches_μC_per_cm2": {"c": 56.2}, "shifts_along_the_polarisation_Å": {"Mg": 0.51, "As": 0.51, "N1": -0.16, "N2": 0.08}, "reference_band_gap_eV": 2.46, "reference_energy_above_the_crystal_meV_per_atom": 128, "reference_structure": {"space_group": "Cmcm", "cell": {"a": 10.318, "b": 5.994, "c": 4.425}, "sites": [["Mg", "8g", 0.1668, 0.1664, 0.25], ["As", "4c", 0, 0.6719, 0.25], ["N", "4c", 0, 0.3714, 0.25], ["N", "8g", 0.1492, 0.8158, 0.25]]}}, "structure": {"cell": {"a": 9.93, "b": 5.746, "c": 5.035}, "sites": [["Mg", "8b", 0.1661, 0.163, 0], ["As", "4a", 0, 0.3333, 0.5007], ["N", "4a", 0, 0.3676, 0.8676], ["N", "8b", 0.1494, 0.1884, 0.414]], "relaxed_in": "r²SCAN", "starting_structure": "a calculated one, made by putting other elements into a structure from the Materials Project or the Crystallography Open Database and relaxing it with the learned potential PET-OMat"}, "ground_state": {"method": "r²SCAN", "program": "dft", "energy_above_hull_meV_per_atom": 0, "magnetic_order": "none"}, "notes_on_the_results": {"notes": ["The polarisation is given as this route's and not as the crystal's, since the route breaks covalent bonds of As and N, and so doesn't show that a field could reverse the crystal.", "The path has a gap at every point that was calculated."]}, "run_times": {"this_property": ["r²SCAN relaxation, 2 runs (12 atoms, 72 k-points): 10 s (2 steps) and 42 s (9 steps) on 4 vCPUs (Intel Xeon).", "r²SCAN single point (12 atoms, 300 k-points): 11 s on 4 vCPUs (Intel Xeon).", "r²SCAN single point with band energies, 2 runs (12 atoms, 72 k-points): 5 s (bands at 4 k-points) and 12 s (bands at 84 k-points) on 4 vCPUs (Intel Xeon).", "r²SCAN single point with Berry-phase polarisation, 7 runs (12 atoms, 288 k-points): 36 to 55 s each on 4 vCPUs (Intel Xeon), summing to 5.8 min.", "Together these used 29 vCPU-minutes."]}}